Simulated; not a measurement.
{"formula": "Sr2SnO4", "space_group": "Cmce", "property": "barrier to an ion's migration", "of": {"ion": "O", "charge": -2, "mechanism": "vacancy", "path": "the easiest"}, "method": {"name": "HSE06 in a supercell, on paths from nudged elastic bands in the learned potential PET-MAD", "program": "The DFT code, with UPET 0.3.1 and ASE 3.30 for the paths", "known_error": "In our tests on 21 barriers of charged defects in insulators, nearly all of them vacancies, HSE06 missed the measured one by 0.16 eV on average and was too low in 17, where r²SCAN missed by 0.13 eV."}, "notes": ["The barrier is the least energy, above the lowest form of one isolated vacancy, at which the hops that were found join into an endless path. The energy to make the vacancy, its binding to other defects, and zero-point motion are left out.", "The supercell has 84 atoms and repeats every 11.6 Å, with the crystal's lattice held. The vacancy is made by removing O²⁻, against a uniform background charge, so no polaron goes with it. The lattice is r²SCAN's, and HSE06's own could give another barrier. The potential has no notion of charge, so its own energies may be those of another charge.", "The potential's own values come from structures that the learned potential PET-MAD relaxed and DFT didn't. The potential was trained on r²SCAN, and has no notion of charge.", "HSE06 samples the supercell's whole zone with one special k-point.", "Within one search, any second potential only recalculates the energies, with no atom moved, and its figures aren't given here.", "An element's sites are numbered in the order in which the structure lists them.", "Fixed settings of the search for hops, unless a run says otherwise: BFGS relaxes the defect's forms to 0.015 eV/Å or for 150 steps, whichever comes first. A band starts with 5 to 9 images between its ends, and has springs of 1 eV/Å² and the improved tangent. FIRE moves it to 0.3 eV/Å or for 25 steps, and then, with its top image climbing and looser limits for the others, to 0.04 eV/Å or for 80 steps. A band that passes a resting place is split there. A top image that hasn't settled is then moved on its own, by BFGS. A hop is given up if its ends relax to other places, if over 0.12 eV/Å is left on its top image, or if an atom jumps over 2.2 Å between images. In a larger cell BFGS relaxes each form and saddle to 0.01 eV/Å or for 110 steps, with a saddle kept from moving along its band. Any band still running 120 minutes into the search is stopped, and so is any relaxation at 180 minutes.", "Fixed settings of DFT's correction of a hop: it takes up to 10 quasi-Newton steps, which start from the potential's force constants and move no atom over 0.2 Å. They end once the next is predicted to change the energy by under 0.02 eV, or 0.06 after the last that is allowed, and that change is added. A saddle whose first forces reach 0.15 eV/Å (rms) is also tested by a step off it, if any step is left. HSE06 takes its own such steps after the semilocal functional's, from that one's geometry and force constants wherever it has settled the cell.", "The values leave out spin–orbit coupling.", "The remaining notes are on the crystal's structure and ground state.", "The gap in r²SCAN is typically 20 to 30% too narrow, by our tests."], "caution": "Some of these results are doubtful; see the notes after them.", "values": {"barrier_eV": 0.38, "path_crosses_the_crystal": "along a", "hops_calculated_in_DFT": [{"between": "O2 and O1", "length_Å": 2.91, "saddle_above_the_lowest_form_eV": 0.38}, {"between": "O2 and O1", "length_Å": 2.89, "saddle_above_the_lowest_form_eV": 0.39}], "energy_above_the_lowest_form_eV": {"O2": 0.0, "O1": 0.26}, "neighbours_of_the_moving_ion": {"at_the_limiting_saddle": "1 Sn at 1.96 Å and 2 Sr at 2.40 to 2.44 Å", "nearest_other_atom_there": "O at 2.78 Å", "nearest_Sn_there_had_they_not_moved": "1.90 Å", "nearest_Sn_when_it_is_on_its_lattice_site": "2 at 2.05 Å"}, "by_the_learned_potential_alone": {"barrier_without_size_correction_eV": null, "energies_along_the_limiting_hop_without_size_correction_eV": [0.0, 0.02, 0.11, 0.35, 0.54, 0.31, 0.29], "limiting_hop_bows_by_Å": 0.3}}, "structure": {"cell": {"a": 5.719, "b": 12.534, "c": 5.806}, "sites": [["Sr", "8f", 0, 0.1469, 0.4873], ["Sn", "4a", 0, 0, 0], ["O", "8e", 0.25, 0.4834, 0.25], ["O", "8f", 0, 0.1628, 0.0466]], "relaxed_in": "r²SCAN", "starting_structure": "a calculated one from the Materials Project"}, "ground_state": {"method": "r²SCAN", "program": "dft", "energy_above_hull_meV_per_atom": 0, "magnetic_order": "none"}, "notes_on_the_results": {"notes": ["As the potential relaxes it in this supercell, without DFT, the vacancy is lowest at O2. It is 0.26 eV higher at O1.", "The barrier isn't corrected for the strain between the defect and its periodic copies, which is often worth 0.1 eV. The potential's correction, from a cell of 252 atoms (12.5 Å), wasn't applied, since its energies, on structures that it relaxed and DFT didn't, shift there against each other by up to 0.25 eV, which is more than strain would explain, so the cell's size may matter more than usual.", "For comparison, r²SCAN by the DFT code puts the limiting saddle 0.46 eV above the same form of the vacancy, in the same supercell, where HSE06 has 0.38.", "On the vacancy as r²SCAN had relaxed it, HSE06 found forces of 0.06 eV/Å (rms), and took 1 step, which moved atoms by up to 0.03 Å. On the saddle as r²SCAN had relaxed it, HSE06 found forces of 0.07 eV/Å (rms), and took 1 step, which moved atoms by up to 0.05 Å.", "HSE06's barrier was sought only for the easiest path. In the semilocal functional, the easiest path takes 0.46 eV, and joining hops into one network in all three directions takes 1.60 eV, by a calculation that rests partly on structures which only the potential relaxed.", "The potential's own barrier has no value, since the top of a hop that may decide the barrier changes from 0.54 to 0.30 eV between supercells of 84 and 252 atoms. Taken as they stand, its energies give 0.54 eV in this supercell.", "The search follows a limited number of forms and hops, and can miss a lower path. Of 14 candidate hops, 9 were followed to a saddle."]}, "run_times": {"this_property": ["HSE06 single point, 9 runs: from 9 s (14 atoms, 3×3×3 k-mesh) to 68 s (83 atoms, 1 k-point, charged cell) on 16 vCPUs (AMD EPYC), summing to 7.0 min.", "r²SCAN single point, 9 runs: from 4 s (14 atoms, 3×3×3 k-mesh) to 28 s (83 atoms, 1 k-point, charged cell) on 4 vCPUs (AMD EPYC), summing to 3.5 min.", "The learned potential PET-MAD, relaxations and nudged elastic bands for a vacancy's hops (83 atoms, at least 9 paths, minima and saddles relaxed again with 251 atoms): 22 min on 16 vCPUs (AMD EPYC).", "The learned potential PET-MAD, finite-difference Hessian to precondition DFT's steps, 4 runs (83 atoms): 70 to 88 s each on 4 vCPUs (AMD EPYC), summing to 5.3 min.", "Together these used 8.3 vCPU-hours."]}}